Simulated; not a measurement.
{"formula": "CuScCl4", "space_group": "C2/c", "property": "band gap", "method": {"name": "HSE06, without phonons or spin–orbit coupling, but for the values that name the coupling", "program": "dft", "known_error": "In our tests on 80 compounds of Cu or Ag, HSE06 missed the measured gap by 0.35 eV on average, and was usually too narrow."}, "notes": ["HSE06's band edges were sought on its k-mesh, at points where the ground state's bands lie at or near their edges, and where its own levels pointed to a narrower gap. So a place that symmetry doesn't fix is usually taken from those bands, and is only rough.", "Coordinates of k are in the reciprocal axes of the conventional cell.", "The remaining notes are on the crystal's structure and ground state.", "r²SCAN binds monovalent Cu in halides too weakly against divalent Cu and the metal, by 0.3 to 0.5 eV for each Cu atom in our tests against measurement. So it makes the real CuCl, CuBr and CuI unstable, and halides with less Cu too stable."], "values": {"band_gap_eV": 3.22, "gap_type": "indirect", "valence_top_at": "near k = (0.41, 1, −0.19)", "conduction_bottom_at": "zone-boundary point k = (0, 1, 0.5)", "least_direct_gap_eV": 3.36, "least_direct_gap_at": "Γ", "band_gap_with_spin_orbit_eV": 3.2}, "structure": {"cell": {"a": 7.591, "b": 14.937, "c": 6.212, "beta": 127.94}, "sites": [["Cu", "4e", 0, 0.1584, 0.25], ["Sc", "4e", 0, 0.5691, 0.25], ["Cl", "8f", 0.2232, 0.3136, 0.7491], ["Cl", "8f", 0.2398, 0.4477, 0.2565]], "relaxed_in": "r²SCAN+rVV10", "starting_structure": "a calculated one from the Alexandria database"}, "ground_state": {"method": "r²SCAN+rVV10", "program": "dft", "energy_above_hull_meV_per_atom": 58, "band_gap_eV": 1.83, "magnetic_order": "none"}, "notes_on_the_results": {"notes": ["The gap with spin–orbit coupling is HSE06's, less the 0.02 eV that the coupling takes from the gap in r²SCAN on this structure."]}, "run_times": {"this_property": ["HSE06 single point with band energies (12 atoms, 45 k-points, bands at 7 k-points): 30 s on 16 vCPUs (Intel Xeon).", "r²SCAN single point, 2 runs (12 atoms): 10 s (36 k-points) and 24 s (144 k-points) on 4 vCPUs (Intel Xeon).", "r²SCAN single point with band energies (12 atoms, 36 k-points, bands at 99 k-points): 10 s on 16 vCPUs (Intel Xeon).", "r²SCAN single point with band energies, 2 runs (12 atoms, 36 k-points): 10 s (bands at 15 k-points) and 25 s (bands at 16 k-points) on 4 vCPUs (Intel Xeon).", "r²SCAN+SOC single point with band energies (12 atoms, 36 k-points, with a search for the band edges over many further k-points): 24 s on 16 vCPUs (Intel Xeon).", "Together these used 22 vCPU-minutes.", "Of these, the runs added for a study of the band edges with spin–orbit coupling (methods run: r²SCAN, r²SCAN+SOC) used 14 vCPU-minutes.", "A calculation may also rest on runs that weren't added for it."]}}